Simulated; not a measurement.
{"formula": "BaTa2O6", "space_group": "Pbam", "property": "refractive index and optical absorption", "method": {"name": "r²SCAN by independent particles, moved to HSE06's gap, without excitons, local fields, phonons or spin–orbit coupling", "program": "dft", "known_error": "In our tests on 54 crystals with direct gaps over 1.2 eV, it missed the refractive index measured below the gap by 3% on average, while Abbe numbers were about a quarter too high, and absorption near the edge was often only half the measured."}, "notes": ["The onsets share the error of HSE06's gap. In our tests on 35 oxides of early transition metals to which it gave over 4 eV, HSE06's gap was always wider than the measured one, mostly an edge of absorption, by 1.0 eV on average.", "The remaining notes are on the crystal's structure and ground state.", "In a wide-gap oxide of Ti, V, Nb, Ta, Mo or W, the gap in r²SCAN is typically 0 to 15% below the measured edge of absorption, by our tests."], "structure": {"cell": {"a": 6.096, "b": 10.451, "c": 3.916}, "sites": [["Ba", "2a", 0, 0, 0], ["Ta", "4h", 0.0513, 0.3503, 0.5], ["O", "4g", 0.086, 0.3474, 0], ["O", "4h", 0.1186, 0.8026, 0.5], ["O", "4h", 0.196, 0.5359, 0.5]], "relaxed_in": "r²SCAN", "starting_structure": "a guess, made by putting other elements into another crystal's structure, and relaxing or resizing it with learned potentials"}, "values": {"refractive_index_at_long_wavelengths": 2.06, "electronic_permittivity": 4.26, "refractive_index_at_589_nm": 2.11, "refractive_index_at_589_nm_by_polarisation": {"along a": 2.08, "along b": 2.07, "along c": 2.19}, "birefringence_at_long_wavelengths": 0.101, "birefringence_at_589_nm": 0.119, "abbe_number": 32, "onset_of_direct_absorption_at_1_per_μm_eV": 5.18, "onset_above_band_gap_eV": 0.71, "onset_of_direct_absorption_at_10_per_μm_eV": 5.32, "direct_absorption_at_589_nm_per_μm": 0, "efficiency_of_an_ideal_solar_cell_0.5_μm_thick_by_direct_absorption_percent": 0.0}, "ground_state": {"method": "r²SCAN", "program": "dft", "energy_above_hull_meV_per_atom": 0, "magnetic_order": "none"}, "notes_on_the_results": {"notes": ["Every transition is moved up by 1.00 eV, which makes the least direct gap 5.08 eV, as in HSE06. The band gap in HSE06 is 4.47 eV, and without phonons nothing is absorbed between the two.", "The transition across r²SCAN's least direct gap, at Γ, is forbidden or nearly so: its Kane energy 2|p|²/m is under 0.01 eV. The first transition at that point whose mean Kane energy is 1 eV or more lies 0.32 eV higher.", "Some polarisation reaches 1 per μm at 5.13 eV, and at 5.39 eV all of them do, a spread of 0.27 eV. By axis, it is first reached at 5.39 eV along a, 5.37 eV along b and 5.13 eV along c.", "Up to 12 eV, the mean ε₂, smoothed, has peaks of 7.1 at 7.4 eV and 4.8 at 11.2 eV."]}, "run_times": {"this_property": ["HSE06 single point with band energies (18 atoms, 30 k-points, bands at 2 k-points): 68 s on 16 vCPUs (AMD EPYC).", "r²SCAN single point with independent-particle optics, 2 runs (18 atoms, 72 k-points): 13 s (1 k-point for the optics, 62 empty bands) and 4.3 min (84 empty bands) on 4 vCPUs (AMD EPYC).", "Together these used 36 vCPU-minutes."]}}